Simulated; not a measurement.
{"material": "amorphous Hf₀.₆Mg₀.₄O₁.₆ on monolayer MoTe₂", "family": "amorphous insulators on monolayer channels", "design": {"channel": "MoTe2", "host": "Hf", "guest": "Mg", "share": 0.4, "nitrogen": 0}, "what": "one periodic stack of amorphous Hf₀.₆Mg₀.₄O₁.₆ and monolayer MoTe₂, with two interfaces", "formula": "Hf34Mg23Mo12H8O95Te24", "method": "A stack is periodic, with one perfect trigonal prismatic sheet of 12 formula units between the two faces of a film of the insulator. The film was melted and quenched alone by the learned potential PET-MAD, with every mass set to 25 u, and four hydrogens on each face, which extra anions balance (two H₂O in an oxide). Restraints kept it within 21 Å, the anions apart, and each hydrogen on an anion near its face. That potential, with D3's dispersion, laid the sheet on the film and set the stack's height. Then r²SCAN+rVV10 relaxed its atoms for up to about eight steps at Γ, and r²SCAN at one other k-point lined up the sheet and the film's middle by the potentials at their atoms. The insulator's edges are medians over 6 cells of the glass alone, which PET-MAD quenched and r²SCAN relaxed. They are from PBE0 with 1/ε∞ of exact exchange, in one snapshot of PET-MAD's zero-point and 300 K vibrations. The sheet is cut from the 2H crystal, as r²SCAN+rVV10 relaxes that. Its edges are the free sheet's in HSE06, each moved as spin–orbit coupling moves r²SCAN's. The code is our DFT code, but for the crystal, the spin–orbit shifts and the glass's ε∞, which are VASP's.", "check_against_measurements": {"summary": "This method failed its check, against 20 barriers for holes by photoemission on MoS₂ and WS₂ of one or more layers. A change of insulator was 1.31 eV off (root mean square), where 0.5 was allowed and predicting no change gives 1.28. The values were 1.0 eV off, and the worst, one each of TiO₂ and ZnO, 2.5 eV. Three changes of channel on silica were 0.95 eV off, against 0.57. Six conduction edges by internal photoemission were from 0.4 eV too low to 1.4 eV too high. These figures are from before hydrogen was tethered to the anions in the melt. The channel's gap, which the barrier for electrons subtracts, is unchecked, as are the density, the permittivity and the bonds.", "properties": {}}, "caveats": ["The barriers rest on the dipoles of the film's faces, which the potential and the assumed amount of hydrogen set, and the standard errors leave that out. The potential feels no long-range field, and nothing keeps a film unpolarised. So a stack's barriers are for the film's middle, between faces whose own can differ by 2 eV. An insulator that is grown on a sheet may meet it quite differently, and its screening of the sheet's gap isn't included.", "A stack has a gap if r²SCAN gives it over 0.3 eV at its one k-point. The others are averaged in, and the mean is unsound if they are the majority.", "By our own rule, a cell is partly crystallised if its cations' strongest Bragg peak is over half a perfect crystal's. Glassy ones have 0.15 to 0.4 of it, and some lie between.", "The hybrid's gaps of these glasses can miss those of real films by about 2 eV either way. Silica's is 9.9 eV against a measured 8.9 (Afanas'ev and Stesmans, 2000).", "The quick quench leaves defects in some films, such as molecules of water, or silicon with under four anions."], "this_stack": {"electron_barrier_ev": 2.264, "hole_barrier_ev": 2.601, "r2scan_gap_at_one_k_point_ev": 1.507}, "mean_of_all_stacks": {"electron_barrier_ev": 2.439, "hole_barrier_ev": 2.426, "percent_with_a_gap": 100.0}, "partly_crystallised": false, "strongest_bragg_peak_of_the_cations": 0.224, "closest_pair_across_without_hydrogen": {"atoms": "Te–O", "angstrom": 3.34}, "hydrogens_on_no_anion": 0, "quench_ps": 14.7, "structure_from_learned_potential": {"lattice_angstrom": [[12.271, 0.0, 0.0], [-6.135, 10.627, 0.0], [0.0, 0.0, 24.683]], "sites_fractional": [["Mo", 0.1855, 0.6873, 0.0621], ["Te", 0.8527, 0.3559, 0.9886], ["Te", 0.8507, 0.3516, 0.1349], ["Mo", 0.3524, 0.0199, 0.0612], ["Te", 0.0177, 0.686, 0.9899], ["Te", 0.0195, 0.6874, 0.1354], ["Mo", 0.1846, 0.1869, 0.0617], ["Te", 0.8514, 0.8512, 0.9891], ["Te", 0.8529, 0.8559, 0.1355], ["Mo", 0.3512, 0.5197, 0.0618], ["Te", 0.0195, 0.1874, 0.988], ["Te", 0.0179, 0.1859, 0.1341], ["Mo", 0.5171, 0.8535, 0.0597], ["Te", 0.1845, 0.5198, 0.9893], ["Te", 0.1843, 0.5191, 0.1345], ["Mo", 0.5182, 0.3535, 0.0625], ["Te", 0.1837, 0.0191, 0.9891], ["Te", 0.1868, 0.0207, 0.1336], ["Mo", 0.6862, 0.6884, 0.0632], ["Te", 0.3519, 0.3532, 0.9895], ["Te", 0.351, 0.3532, 0.1349], ["Mo", 0.8538, 0.0202, 0.0604], ["Te", 0.5191, 0.6851, 0.9887], ["Te", 0.5174, 0.6895, 0.1331], ["Mo", 0.6854, 0.1894, 0.0602], ["Te", 0.3495, 0.8525, 0.9881], ["Te", 0.3534, 0.8543, 0.1341], ["Mo", 0.8526, 0.5201, 0.0634], ["Te", 0.5169, 0.1868, 0.9887], ["Te", 0.5188, 0.1863, 0.1341], ["Mo", 0.0175, 0.853, 0.0624], ["Te", 0.6877, 0.5228, 0.9916], ["Te", 0.6845, 0.5198, 0.1359], ["Mo", 0.0174, 0.3526, 0.0617], ["Te", 0.6859, 0.021, 0.9872], ["Te", 0.6859, 0.022, 0.1299], ["Hf", 0.5589, 0.0224, 0.5474], ["O", 0.8494, 0.9785, 0.736], ["Hf", 0.2777, 0.7026, 0.5961], ["Hf", 0.7901, 0.4677, 0.673], ["Hf", 0.0582, 0.5755, 0.5046], ["O", 0.5487, 0.279, 0.315], ["O", 0.4318, 0.2933, 0.4244], ["O", 0.6243, 0.1911, 0.4189], ["Hf", 0.5312, 0.2887, 0.5826], ["Hf", 0.1633, 0.9313, 0.3855], ["O", 0.2844, 0.3182, 0.2928], ["Hf", 0.8973, 0.6552, 0.3777], ["Hf", 0.3422, 0.5844, 0.4828], ["O", 0.477, 0.964, 0.3145], ["O", 0.1127, 0.5386, 0.584], ["Mg", 0.8087, 0.3189, 0.7797], ["O", 0.4066, 0.7319, 0.4297], ["O", 0.1327, 0.5157, 0.7022], ["Hf", 0.5243, 0.7119, 0.619], ["Hf", 0.7491, 0.8393, 0.8031], ["O", 0.5866, 0.3719, 0.8864], ["O", 0.9871, 0.8707, 0.6714], ["O", 0.5441, 0.4208, 0.769], ["O", 0.1186, 0.9016, 0.7876], ["O", 0.042, 0.7996, 0.3316], ["O", 0.7951, 0.8359, 0.2926], ["O", 0.6785, 0.1118, 0.62], ["Mg", 0.7282, 0.5813, 0.7719], ["O", 0.8006, 0.0524, 0.8323], ["O", 0.2254, 0.4038, 0.6367], ["O", 0.8427, 0.7698, 0.7573], ["O", 0.7611, 0.1198, 0.5228], ["O", 0.5713, 0.7828, 0.3489], ["O", 0.8871, 0.417, 0.5097], ["Mg", 0.9289, 0.774, 0.5026], ["O", 0.8448, 0.7207, 0.5933], ["O", 0.3139, 0.3627, 0.7302], ["O", 0.6338, 0.7063, 0.5615], ["O", 0.4763, 0.8429, 0.5833], ["Mg", 0.2688, 0.0287, 0.527], ["Mg", 0.9696, 0.892, 0.2972], ["Mg", 0.8015, 0.7481, 0.6787], ["O", 0.5097, 0.4493, 0.5954], ["O", 0.587, 0.4067, 0.5045], ["O", 0.6008, 0.8613, 0.7899], ["O", 0.4993, 0.5983, 0.2638], ["Hf", 0.4391, 0.8098, 0.7504], ["O", 0.9883, 0.8172, 0.4292], ["O", 0.263, 0.7097, 0.5135], ["O", 0.6899, 0.5616, 0.6856], ["O", 0.1755, 0.0883, 0.7042], ["Hf", 0.3012, 0.9609, 0.7787], ["O", 0.9581, 0.3229, 0.8024], ["O", 0.9713, 0.279, 0.5728], ["Mg", 0.0645, 0.3152, 0.4286], ["Mg", 0.3518, 0.4997, 0.3113], ["O", 0.7578, 0.2743, 0.3064], ["O", 0.3559, 0.1437, 0.8089], ["Mg", 0.9554, 0.9747, 0.4403], ["Hf", 0.0433, 0.3864, 0.6424], ["O", 0.1967, 0.0396, 0.4581], ["O", 0.3589, 0.2608, 0.641], ["Mg", 0.6228, 0.7708, 0.426], ["O", 0.1564, 0.503, 0.4511], ["Hf", 0.7336, 0.0735, 0.4399], ["O", 0.3691, 0.5848, 0.5659], ["Mg", 0.5086, 0.2082, 0.4693], ["Mg", 0.7953, 0.3584, 0.4379], ["O", 0.959, 0.6274, 0.67], ["O", 0.3591, 0.2226, 0.5335], ["O", 0.7278, 0.4373, 0.5906], ["O", 0.9521, 0.5402, 0.3327], ["Hf", 0.3171, 0.3673, 0.5765], ["O", 0.1948, 0.7755, 0.6388], ["O", 0.3663, 0.6933, 0.6684], ["Mg", 0.7509, 0.4281, 0.3151], ["O", 0.386, 0.6225, 0.774], ["Hf", 0.5975, 0.145, 0.3392], ["Hf", 0.2494, 0.2244, 0.4591], ["Hf", 0.7409, 0.0125, 0.6754], ["O", 0.8877, 0.9007, 0.8579], ["O", 0.282, 0.8537, 0.3941], ["Mg", 0.7646, 0.9677, 0.319], ["Hf", 0.8032, 0.2806, 0.5671], ["Hf", 0.1107, 0.167, 0.3223], ["O", 0.7633, 0.1421, 0.7355], ["O", 0.0726, 0.1287, 0.7873], ["O", 0.2814, 0.3887, 0.4992], ["O", 0.7632, 0.6298, 0.4854], ["O", 0.4455, 0.0983, 0.6063], ["Mg", 0.7987, 0.857, 0.5797], ["Hf", 0.4139, 0.7972, 0.3536], ["O", 0.2757, 0.1019, 0.3464], ["O", 0.6444, 0.9461, 0.2568], ["O", 0.2028, 0.2778, 0.3918], ["Hf", 0.6871, 0.5696, 0.5557], ["Mg", 0.5461, 0.0991, 0.6731], ["O", 0.5068, 0.5948, 0.4599], ["O", 0.8789, 0.255, 0.4233], ["O", 0.7726, 0.5974, 0.306], ["Hf", 0.4033, 0.2886, 0.3415], ["O", 0.2795, 0.6267, 0.3277], ["O", 0.2584, 0.7831, 0.7535], ["O", 0.3568, 0.3703, 0.8433], ["Hf", 0.6037, 0.5053, 0.4325], ["Mg", 0.2546, 0.2303, 0.7908], ["O", 0.6436, 0.655, 0.8178], ["O", 0.1706, 0.9573, 0.5912], ["Mg", 0.4688, 0.5336, 0.8089], ["Hf", 0.1025, 0.553, 0.3673], ["Hf", 0.2846, 0.07, 0.6485], ["Mg", 0.6415, 0.0471, 0.8025], ["O", 0.3745, 0.0354, 0.7075], ["Hf", 0.659, 0.6685, 0.3154], ["O", 0.6218, 0.2198, 0.5348], ["O", 0.6414, 0.2124, 0.8106], ["Hf", 0.9399, 0.1754, 0.7697], ["O", 0.4091, 0.0151, 0.503], ["O", 0.94, 0.1337, 0.3103], ["Mg", 0.1686, 0.2324, 0.6744], ["O", 0.6887, 0.8204, 0.6575], ["Mg", 0.886, 0.2466, 0.3388], ["O", 0.0148, 0.6062, 0.4288], ["O", 0.5867, 0.3076, 0.669], ["O", 0.7086, 0.0687, 0.3586], ["Hf", 0.4984, 0.4154, 0.6889], ["O", 0.0894, 0.0468, 0.2575], ["Mg", 0.1217, 0.6692, 0.7075], ["O", 0.1475, 0.1939, 0.5874], ["Hf", 0.0325, 0.7777, 0.6162], ["O", 0.5649, 0.9475, 0.4744], ["O", 0.4734, 0.5653, 0.674], ["O", 0.4521, 0.9501, 0.8026], ["O", 0.0149, 0.2406, 0.6921], ["O", 0.7428, 0.4681, 0.3995], ["O", 0.8536, 0.0246, 0.6107], ["O", 0.0629, 0.3844, 0.3526], ["O", 0.8663, 0.36, 0.6448], ["O", 0.5015, 0.4866, 0.3551], ["O", 0.0313, 0.7104, 0.5384], ["O", 0.0522, 0.1673, 0.4738], ["O", 0.928, 0.9369, 0.5229], ["O", 0.036, 0.0079, 0.3665], ["O", 0.7191, 0.6816, 0.3931], ["O", 0.791, 0.4578, 0.7539], ["O", 0.5522, 0.9384, 0.6944], ["Hf", 0.9819, 0.121, 0.5522], ["O", 0.7811, 0.9432, 0.4289], ["Mg", 0.3688, 0.8592, 0.464], ["Hf", 0.0162, 0.9534, 0.746], ["Hf", 0.5313, 0.2815, 0.8178], ["Hf", 0.3004, 0.5198, 0.7091], ["H", 0.1656, 0.0544, 0.2431], ["H", 0.6694, 0.9925, 0.2231], ["H", 0.5738, 0.9546, 0.2728], ["H", 0.5008, 0.6492, 0.2338], ["H", 0.926, 0.8508, 0.8661], ["H", 0.5414, 0.4119, 0.8992], ["H", 0.328, 0.3596, 0.8803], ["H", 0.8379, 0.0719, 0.8678]]}, "structure_after_r2scan": {"lattice_angstrom": [[12.271, 0.0, 0.0], [-6.135, 10.627, 0.0], [0.0, 0.0, 24.683]], "sites_fractional": [["Mo", 0.2768, 0.7555, 0.0627], ["Te", 0.9445, 0.4101, 0.9869], ["Te", 0.944, 0.4099, 0.1385], ["Mo", 0.4577, 0.0762, 0.0631], ["Te", 0.1105, 0.7434, 0.9873], ["Te", 0.1104, 0.7428, 0.1385], ["Mo", 0.2759, 0.2552, 0.0633], ["Te", 0.9445, 0.9094, 0.9873], ["Te", 0.9424, 0.9081, 0.138], ["Mo", 0.4567, 0.5768, 0.0631], ["Te", 0.1107, 0.2428, 0.9871], ["Te", 0.1099, 0.2425, 0.139], ["Mo", 0.5969, 0.896, 0.0622], ["Te", 0.2769, 0.5758, 0.9952], ["Te", 0.2769, 0.5759, 0.1307], ["Mo", 0.5974, 0.3953, 0.0627], ["Te", 0.2779, 0.0767, 0.9955], ["Te", 0.2777, 0.0763, 0.1308], ["Mo", 0.7771, 0.7552, 0.0623], ["Te", 0.4434, 0.4097, 0.9884], ["Te", 0.444, 0.4095, 0.1385], ["Mo", 0.9577, 0.0763, 0.0627], ["Te", 0.6102, 0.7426, 0.9868], ["Te", 0.6116, 0.7444, 0.1378], ["Mo", 0.7776, 0.2578, 0.0625], ["Te", 0.4433, 0.9097, 0.987], ["Te", 0.4433, 0.9085, 0.1381], ["Mo", 0.9571, 0.5764, 0.0628], ["Te", 0.6103, 0.2418, 0.9868], ["Te", 0.6111, 0.2431, 0.1388], ["Mo", 0.098, 0.8971, 0.063], ["Te", 0.7772, 0.5753, 0.9951], ["Te", 0.7768, 0.5757, 0.1302], ["Mo", 0.0973, 0.3959, 0.0628], ["Te", 0.7777, 0.077, 0.9951], ["Te", 0.7773, 0.0774, 0.1287], ["Hf", 0.5354, 0.0085, 0.5457], ["O", 0.8357, 0.9673, 0.7358], ["Hf", 0.2538, 0.6868, 0.5959], ["Hf", 0.7588, 0.4466, 0.6747], ["Hf", 0.0338, 0.5602, 0.505], ["O", 0.5266, 0.2641, 0.3154], ["O", 0.4103, 0.2815, 0.4244], ["O", 0.6021, 0.1757, 0.4184], ["Hf", 0.5044, 0.2731, 0.5821], ["Hf", 0.1408, 0.9189, 0.3853], ["O", 0.2637, 0.3049, 0.292], ["Hf", 0.8766, 0.6421, 0.3781], ["Hf", 0.3199, 0.571, 0.4828], ["O", 0.4564, 0.9501, 0.3134], ["O", 0.089, 0.5226, 0.5842], ["Mg", 0.7908, 0.2967, 0.781], ["O", 0.3816, 0.7168, 0.4288], ["O", 0.1095, 0.5019, 0.7032], ["Hf", 0.5023, 0.7025, 0.6193], ["Hf", 0.7329, 0.8289, 0.8038], ["O", 0.6074, 0.3922, 0.8716], ["O", 0.9701, 0.8498, 0.6765], ["O", 0.5153, 0.4238, 0.7686], ["O", 0.1103, 0.8961, 0.7914], ["O", 0.0182, 0.7863, 0.3316], ["O", 0.7711, 0.8215, 0.2907], ["O", 0.6555, 0.0989, 0.6196], ["Mg", 0.6971, 0.5688, 0.7744], ["O", 0.7827, 0.0316, 0.8344], ["O", 0.2018, 0.3914, 0.6368], ["O", 0.813, 0.7496, 0.7571], ["O", 0.7368, 0.1072, 0.522], ["O", 0.5491, 0.7691, 0.3475], ["O", 0.8633, 0.4019, 0.5103], ["Mg", 0.9074, 0.7612, 0.5034], ["O", 0.8208, 0.7067, 0.5959], ["O", 0.2895, 0.3491, 0.7287], ["O", 0.6099, 0.6913, 0.5624], ["O", 0.4531, 0.8304, 0.5829], ["Mg", 0.2442, 0.0131, 0.5271], ["Mg", 0.9466, 0.8788, 0.2967], ["Mg", 0.781, 0.7337, 0.6789], ["O", 0.4844, 0.4342, 0.5953], ["O", 0.564, 0.3937, 0.5055], ["O", 0.5879, 0.8511, 0.7844], ["O", 0.4774, 0.5838, 0.2623], ["Hf", 0.4183, 0.7968, 0.7492], ["O", 0.9664, 0.8034, 0.4298], ["O", 0.2387, 0.6962, 0.5137], ["O", 0.6663, 0.5465, 0.6853], ["O", 0.1502, 0.0711, 0.7038], ["Hf", 0.2918, 0.9579, 0.7791], ["O", 0.9436, 0.309, 0.8029], ["O", 0.946, 0.2641, 0.574], ["Mg", 0.0426, 0.3014, 0.4286], ["Mg", 0.3298, 0.4867, 0.3101], ["O", 0.7373, 0.2609, 0.3063], ["O", 0.3641, 0.1518, 0.8012], ["Mg", 0.933, 0.961, 0.4402], ["Hf", 0.0197, 0.3731, 0.643], ["O", 0.1741, 0.0263, 0.4577], ["O", 0.3321, 0.2455, 0.6406], ["Mg", 0.6021, 0.7571, 0.4252], ["O", 0.1339, 0.4889, 0.4511], ["Hf", 0.7113, 0.059, 0.4394], ["O", 0.346, 0.5725, 0.5659], ["Mg", 0.4846, 0.1913, 0.4683], ["Mg", 0.772, 0.3428, 0.4385], ["O", 0.93, 0.6048, 0.6746], ["O", 0.3343, 0.2079, 0.5331], ["O", 0.7026, 0.4207, 0.5929], ["O", 0.9307, 0.5263, 0.3336], ["Hf", 0.2921, 0.3544, 0.5766], ["O", 0.1677, 0.7548, 0.6398], ["O", 0.3427, 0.6805, 0.6686], ["Mg", 0.7297, 0.4144, 0.3159], ["O", 0.3663, 0.6118, 0.7737], ["Hf", 0.5773, 0.1311, 0.3385], ["Hf", 0.2272, 0.2111, 0.4591], ["Hf", 0.7203, 0.9986, 0.6766], ["O", 0.9073, 0.9054, 0.8405], ["O", 0.2586, 0.84, 0.3929], ["Mg", 0.7403, 0.955, 0.3143], ["Hf", 0.7782, 0.266, 0.5684], ["Hf", 0.0904, 0.1535, 0.3213], ["O", 0.7462, 0.127, 0.7371], ["O", 0.0648, 0.1253, 0.7868], ["O", 0.2582, 0.3755, 0.4991], ["O", 0.7401, 0.6173, 0.4868], ["O", 0.4189, 0.0829, 0.6046], ["Mg", 0.7754, 0.843, 0.5799], ["Hf", 0.3915, 0.7831, 0.3526], ["O", 0.2532, 0.0897, 0.3471], ["O", 0.629, 0.9495, 0.2505], ["O", 0.1799, 0.2625, 0.3913], ["Hf", 0.6635, 0.5553, 0.557], ["Mg", 0.5175, 0.078, 0.6699], ["O", 0.4841, 0.5812, 0.4598], ["O", 0.8572, 0.2407, 0.4229], ["O", 0.7511, 0.5837, 0.3065], ["Hf", 0.3826, 0.2765, 0.3412], ["O", 0.2576, 0.6132, 0.3267], ["O", 0.2414, 0.7761, 0.753], ["O", 0.3303, 0.368, 0.8465], ["Hf", 0.5816, 0.4915, 0.4332], ["Mg", 0.2488, 0.2287, 0.7928], ["O", 0.6251, 0.6508, 0.8254], ["O", 0.144, 0.9378, 0.5914], ["Mg", 0.4491, 0.5283, 0.813], ["Hf", 0.0816, 0.5393, 0.3678], ["Hf", 0.2576, 0.0542, 0.648], ["Mg", 0.6245, 0.0299, 0.8041], ["O", 0.3495, 0.0168, 0.705], ["Hf", 0.6368, 0.6537, 0.3149], ["O", 0.5973, 0.2061, 0.5345], ["O", 0.6308, 0.1913, 0.8168], ["Hf", 0.9263, 0.1618, 0.7697], ["O", 0.3853, 0.0013, 0.5017], ["O", 0.919, 0.1191, 0.3082], ["Mg", 0.1474, 0.219, 0.6757], ["O", 0.6671, 0.8067, 0.6582], ["Mg", 0.8658, 0.233, 0.338], ["O", 0.9933, 0.5934, 0.4293], ["O", 0.5572, 0.2907, 0.6707], ["O", 0.688, 0.0538, 0.3579], ["Hf", 0.4716, 0.4036, 0.6884], ["O", 0.0738, 0.0321, 0.2573], ["Mg", 0.101, 0.6567, 0.7095], ["O", 0.123, 0.1804, 0.5874], ["Hf", 0.0073, 0.7582, 0.6186], ["O", 0.5408, 0.9334, 0.4731], ["O", 0.4497, 0.5538, 0.6728], ["O", 0.436, 0.9365, 0.8026], ["O", 0.9937, 0.2272, 0.6924], ["O", 0.7201, 0.4541, 0.4004], ["O", 0.8301, 0.011, 0.611], ["O", 0.0422, 0.3713, 0.3523], ["O", 0.8417, 0.3448, 0.6469], ["O", 0.4798, 0.4736, 0.3546], ["O", 0.004, 0.6916, 0.5399], ["O", 0.0298, 0.1537, 0.4742], ["O", 0.9059, 0.9231, 0.5236], ["O", 0.0129, 0.9941, 0.366], ["O", 0.6963, 0.6679, 0.393], ["O", 0.7306, 0.4129, 0.7581], ["O", 0.53, 0.9243, 0.6923], ["Hf", 0.9583, 0.1075, 0.5522], ["O", 0.7588, 0.9288, 0.4311], ["Mg", 0.3443, 0.8443, 0.463], ["Hf", 0.9999, 0.9409, 0.7512], ["Hf", 0.5466, 0.2877, 0.8068], ["Hf", 0.2777, 0.5069, 0.7095], ["H", 0.1518, 0.0391, 0.2455], ["H", 0.6651, 0.0139, 0.2228], ["H", 0.5542, 0.949, 0.2671], ["H", 0.4802, 0.6371, 0.2331], ["H", 0.9431, 0.8566, 0.8544], ["H", 0.5673, 0.4339, 0.8884], ["H", 0.2894, 0.3577, 0.8808], ["H", 0.8199, 0.0572, 0.8699]]}, "definitions": "The barrier for holes is the channel's valence edge less the insulator's, and that for electrons is the insulator's conduction edge less the channel's. By our own rule, the glass's valence edge passes over one filled level for every 20 anions, which in oxides usually puts it 0.2 to 0.7 eV under the highest, and with nitrogen can put it further. Its conduction edge passes over up to as many empty levels that are spread over fewer than ten atoms.", "run_times": ["r²SCAN and HSE06 on the channel in our DFT code, 2 runs (3 to 12 atoms): 17 to 235 s each on 16 vCPUs (AMD EPYC, Intel Xeon).", "melt, quench and vibrations of the glass with PET-MAD, 6 runs (104 atoms): 1,534 to 2,556 s each on 4 vCPUs (AMD EPYC).", "r²SCAN relaxation of the glass in our DFT code, 6 runs (104 atoms): 89 to 651 s each on 16 vCPUs (AMD EPYC, Intel Xeon).", "levels of the glass in our DFT code, once with HSE06 and twice with dielectric-dependent PBE0, 6 runs (104 atoms): 507 to 1,567 s each on 16 vCPUs (AMD EPYC, Intel Xeon).", "melt and quench of the film with PET-MAD, 16 runs (160 atoms): 1,097 to 3,594 s each on 4 vCPUs (AMD EPYC, Intel Xeon).", "relaxation of the sheet on the film with PET-MAD and D3, 16 runs (196 atoms): 483 to 743 s each on 4 vCPUs (AMD EPYC).", "r²SCAN+rVV10 relaxation of the stack in our DFT code, 16 runs (196 atoms): 129 to 332 s each on 16 vCPUs (AMD EPYC, Intel Xeon)."]}